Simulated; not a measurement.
{"formula": "Sr2CdZn4Sn3", "space_group": "P-4m2", "property": "plasma frequency and Fermi velocity", "method": {"name": "r²SCAN", "program": "The DFT code and BoltzTraP2 26.3.1", "known_error": "In our tests on 28 metals, its plasma frequencies missed the measured ones by 13% in the median and were mostly too high, most of all in the magnets Fe and FeSn, at 1.7 and 2.6 times the measured."}, "notes": ["BoltzTraP2 interpolated the bands from 1386 irreducible k-points. The sums over the Fermi surface are at 300 K, without spin–orbit coupling. The plasma frequency is Drude's, unscreened. All electrons are taken to have one mean free path λ, which isn't calculated. Correlations that make electrons heavier are left out.", "The remaining notes are on the crystal's structure and ground state.", "r²SCAN puts grey tin, the reference for Sn, about 0.1 eV per atom too far below white tin, the metal (against the real difference in Mehl et al., arXiv:2010.07168). So a metal's formation energy can be about 0.1 eV too high for each Sn atom, as our fit to measured intermetallics also finds, with a wide scatter. That changes its energy above the hull only where elemental Sn is a competing phase."], "values": {"plasma_frequency_eV": 4.15, "rms_fermi_velocity_1e5_m_per_s": 7.57, "resistivity_times_mean_free_path_1e-16_ohm_m2": 23.4, "lowest_plasma_frequency_eV": 1.93, "highest_plasma_frequency_eV": 4.89, "resistivity_times_mean_free_path_along_best_axis_1e-16_ohm_m2": 17.3, "resistivity_times_mean_free_path_along_worst_axis_1e-16_ohm_m2": 79.6}, "structure": {"cell": {"a": 4.527, "c": 11.577}, "sites": [["Sr", "2g", 0, 0.5, 0.2555], ["Cd", "1a", 0, 0, 0], ["Zn", "1c", 0.5, 0.5, 0.5], ["Zn", "1d", 0, 0, 0.5], ["Zn", "2g", 0, 0.5, 0.8614], ["Sn", "1b", 0.5, 0.5, 0], ["Sn", "2g", 0, 0.5, 0.6335]], "relaxed_in": "r²SCAN", "starting_structure": "a calculated one from the Alexandria database"}, "ground_state": {"method": "r²SCAN", "program": "dft", "energy_above_hull_meV_per_atom": 13, "magnetic_order": "none"}, "notes_on_the_results": {"notes": ["The plasma frequency is 4.89 eV in the ab plane and 1.93 along c, with a root mean square of 4.15.", "The resistivity times λ is 17.3 × 10⁻¹⁶ Ω m² in the ab plane and 79.6 along c, with a harmonic mean of 23.4."]}, "run_times": {"this_property": ["r²SCAN single point with band energies (10 atoms, 196 k-points, bands at 42 k-points): 29 s on 4 vCPUs (AMD EPYC).", "r²SCAN single point with band energies, 8 runs (10 atoms, 196 k-points): from 12 s (bands at 93 k-points) to 2.5 min (bands at 1,386 k-points) on 16 vCPUs, summing to 6.4 min.", "BoltzTraP2, band interpolation and Boltzmann transport, 5 runs (10 atoms): from 5 s (4 bands, 42 irreducible k-points) to 16 s (5 bands, 1,386 irreducible k-points) on 4 vCPUs, summing to 42 s.", "Together these used 1.8 vCPU-hours."]}}